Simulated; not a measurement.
{"formula": "SbTeSe3", "space_group": "P2_1/m", "property": "surface energy and work function", "of": {"face": "(0 0 1)", "terminations": ["half a plane of Te, with Se at 1.13 Å beneath it as cut", "half a plane of Te, with Se at 2.18 Å beneath it as cut"]}, "method": {"name": "r²SCAN+rVV10 on a slab", "program": "dft", "known_error": "In our r²SCAN tests, work functions were 0.2 eV too low on average and up to 0.7 (37 faces of 16 crystals), and five elements' mean surface energies within 21% of measurement; compounds' are untested."}, "notes": ["The surface stress is rough: in our test on one face of a metal, it went from 0.8 to 1.9 N/m with the mesh and the thickness.", "Layers, chains or molecules can stay where the learned potential left them, with forces under the limit, so the outer atoms' moves are unsure.", "The cut leaves half of one plane on each side, and a face that ends in a whole plane can have very different values.", "The cut breaks 1.9 Te–Se (2.42 Å) bonds per nm², besides 7.6 Te–Se (3.09 Å) contacts, for the two new faces together.", "The slab's two sides differ, so its energy and stress are their means, and any pair of numbers is in the order of the terminations.", "The slab is bare and stoichiometric. A learned potential (PET-OMat) chose its cut and starting positions, from which r²SCAN+rVV10 relaxed it, with its middle held. A reconstruction may have been missed, and no other thickness was tried.", "The values leave out spin–orbit coupling."], "caution": "Some of these results are doubtful; see the notes after them.", "values": {"mean_surface_energy_J_per_m2": null, "work_function_eV": [5.17, 4.64], "mean_tensile_surface_stress_averaged_over_directions_N_per_m": 0.2, "outer_atoms_move_out_from_slab_middle_A": [{"Te": 0.3}, {"Te": -0.41}]}, "structure": {"cell": {"a": 6.328, "b": 4.156, "c": 11.437, "beta": 97.55}, "sites": [["Sb", "2e", 0.257, 0.25, 0.0108], ["Te", "2e", 0.3717, 0.25, 0.3581], ["Se", "2e", 0.5635, 0.25, 0.834], ["Se", "2e", 0.7341, 0.25, 0.4579], ["Se", "2e", 0.9243, 0.25, 0.1348]], "relaxed_in": "r²SCAN+rVV10", "starting_structure": "a calculated one from the Alexandria database", "slab": {"atoms": 40, "thickness_A": 22.7, "surface_cell": {"a": 6.33, "b": 8.31, "gamma": 90.0}}}, "ground_state": {"method": "r²SCAN+rVV10", "program": "dft", "energy_above_hull_meV_per_atom": 109, "magnetic_order": "none"}, "notes_on_the_results": {"notes": ["Relaxed in a learned potential, the crystal would itself distort in this face's cell. That may have lowered the surface energy by up to 0.06 J/m², so it isn't given as a value. The slab's free planes may have distorted too, so its other values are less sure.", "Relaxing moves Se atoms by up to 1.1 Å, so the values are of a face that has rearranged, and may no longer end as it was cut.", "Another cut of this face, which the learned potential puts about as low or lower, wasn't calculated to the end or failed a check."]}, "run_times": {"this_property": ["The learned potential PET-OMat, first guess at the structure, which DFT may not use (10 atoms): 9 s on 4 vCPUs (AMD EPYC).", "The learned potential PET-OMat, screening and relaxations of candidate slabs, 3 runs (at most 112 atoms): from 3.4 min (1 face) to 5.7 min (14 faces) on 16 vCPUs, summing to 13 min.", "r²SCAN+rVV10 relaxation in a fixed cell, 4 runs (cell with vacuum): from 64 s (30 atoms, 27 k-points, 9 steps) to 3.4 min (40 atoms, 30 k-points, 11 steps) on 16 vCPUs, summing to 9.1 min.", "r²SCAN+rVV10 single point, 4 runs (cell with vacuum): from 45 s (30 atoms, 65 k-points) to 96 s (40 atoms, 40 k-points) on 16 vCPUs (AMD EPYC), summing to 4.9 min.", "r²SCAN+rVV10 single point, 4 runs: from 34 s (20 atoms, 378 k-points) to 1.7 min (40 atoms, 63 k-points, cell with vacuum) on 16 vCPUs, summing to 3.9 min.", "r²SCAN+rVV10 single point, 2 runs: 81 s (10 atoms, 780 k-points) and 2.7 min (20 atoms, 117 k-points, cell with vacuum) on 4 vCPUs (AMD EPYC).", "r²SCAN+rVV10 relaxation in a fixed cell, 2 runs (cell with vacuum, 8 steps): 66 s (20 atoms, 54 k-points) and 3.0 min (40 atoms, 30 k-points) on 16 vCPUs.", "Together these used 9.5 vCPU-hours.", "These runs were for 6 cuts of its faces together."]}}